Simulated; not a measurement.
{"formula": "AgPdF6", "space_group": "P-1", "property": "effective masses", "method": {"name": "r²SCAN without spin–orbit coupling or phonons, as the bare bands' conductivity masses, averaged over each edge's carriers at 300 K", "program": "The DFT code and BoltzTraP2 26.3.1"}, "notes": ["A carrier's mass is the harmonic mean over directions.", "The distance to the next band is the least at one k-point, among the states within 0.1 eV of the edge.", "A density-of-states mass is that of one band with both spins which would hold as many carriers.", "The moments are held in their order, which a real crystal may have lost at 300 K. Another order, even of nearly the same energy, can halve or double a heavy mass.", "Coordinates of k are in the reciprocal axes of the conventional cell.", "The remaining notes are on the crystal's structure and ground state.", "r²SCAN can choose the wrong magnetic order, or give one to a crystal that really has none."], "caution": "Some of these results are doubtful; see the notes after them.", "structure": {"cell": {"a": 4.974, "b": 5.038, "c": 10.03, "alpha": 77.06, "beta": 77.58, "gamma": 61.01}, "sites": [["Ag", "1a", 0, 0, 0], ["Ag", "1h", 0.5, 0.5, 0.5], ["Pd", "2i", 0.2019, 0.2854, 0.2497], ["F", "2i", 0.0767, 0.6718, 0.8687], ["F", "2i", 0.1378, 0.4373, 0.6328], ["F", "2i", 0.1578, 0.9506, 0.3626], ["F", "2i", 0.2608, 0.6264, 0.136], ["F", "2i", 0.4655, 0.979, 0.8659], ["F", "2i", 0.4896, 0.2316, 0.3672]], "relaxed_in": "r²SCAN", "starting_structure": "a measured one from the Crystallography Open Database"}, "values": {"electron_mass_mₑ": 12, "electron_masses_by_direction_mₑ": {"at 28° from the normal to the ac plane": 8.4, "at 39° from c": 12, "at 40° from the normal to the bc plane": 18}, "electron_density_of_states_mass_mₑ": 6.8, "effective_density_of_conduction_states_at_300_K_per_cm3": 4.4e+20, "conduction_bottom_at": "zone-boundary point k = (0.5, 0, 0)", "distance_to_the_next_conduction_band_of_its_spin_eV": 0.03, "distance_to_the_conduction_bottom_of_the_other_spin_eV": 1.27, "hole_mass_mₑ": 9.4, "hole_masses_by_direction_mₑ": {"at 22° from the normal to the ac plane": 7.1, "at 25° from the normal to the bc plane": 9.1, "at 28° from c": 15}, "hole_density_of_states_mass_mₑ": 6.0, "effective_density_of_valence_states_at_300_K_per_cm3": 3.7e+20, "valence_top_at": "near k = (0.17, 0.14, 0.48)", "distance_to_the_next_valence_band_of_its_spin_eV": 0.02, "distance_to_the_valence_top_of_the_other_spin_eV": 0.16}, "ground_state": {"method": "r²SCAN", "program": "dft", "energy_above_hull_meV_per_atom": 0, "magnetic_order": "ferromagnetic"}, "notes_on_the_results": {"notes": ["The gap of these bands, 0.61 eV, is well under HSE06's, 2.33, so their edges may be other states than the real ones, or have other shapes.", "The remaining notes are on the crystal's structure and ground state.", "Without a U, the gap in r²SCAN of a compound with moments on an open d shell can be several times too narrow."], "on_the_method": {"known_error": "We have no test on magnets or on bands as narrow as its electrons' and holes', whose masses depend strongly on the functional, and whose real carriers often hop as small polarons."}}, "run_times": {"this_property": ["r²SCAN single point with band energies, 6 runs (16 atoms, 192 k-points, spin-polarised): from 34 s (bands at 41 k-points) to 72 s (bands at 127 k-points) on 16 vCPUs, summing to 5.4 min.", "BoltzTraP2, band interpolation and Boltzmann transport (16 atoms, 9 bands, 430 irreducible k-points): 9 s on 4 vCPUs (AMD EPYC).", "Together these used 87 vCPU-minutes."]}}